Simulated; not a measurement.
{"formula": "Au4Zn3Al", "space_group": "I4/mmm", "property": "Mössbauer parameters", "of": {"nucleus": "197Au"}, "method": {"name": "r²SCAN", "program": "dft", "known_error": "Those of linear gold(I) were 11 to 38% too small, and those of square-planar gold(III) up to 1.9 mm/s off, most of all where the measured one is near zero."}, "notes": ["Spin–orbit coupling is left out, which can move the gradients at and beside Au. In our tests it moved some heavy elements' by next to nothing, and Bi's in Bi₂Se₃ by over half."], "caution": "Some of these results are doubtful; see the notes after them.", "values": {"sites": {"Au": {"isomer_shift_mm_per_s": null, "quadrupole_splitting_mm_per_s": -0.18}}}, "structure": {"cell": {"a": 4.493, "c": 12.437}, "sites": [["Au", "8g", 0, 0.5, 0.1238], ["Zn", "2a", 0, 0, 0], ["Zn", "4e", 0, 0, 0.2496], ["Al", "2b", 0, 0, 0.5]], "relaxed_in": "r²SCAN", "starting_structure": "a calculated one from the Alexandria database"}, "ground_state": {"method": "r²SCAN", "program": "dft", "energy_above_hull_meV_per_atom": 30, "magnetic_order": "none"}, "notes_on_the_results": {"notes": ["The parameters are for atoms at rest. Velocities are for the γ ray of 77.3 keV. The splitting has the sign of eQVzz, for the ground level's tabulated quadrupole moment Q of +547 mb (Stone, IAEA, INDC(NDS)-0833, 2021).", "At Au the isomer shift comes out as +2.20 mm/s.", "At Au, a coarser mesh of k-points changes the quadrupole splitting by 0.09 mm/s.", "So its gradient, in 10²¹ V/m², isn't given as a value: Vzz = −1.70 along c and η = 0.16.", "By Löwdin's projections in the DFT code, Au's d orbitals hold 9.74 electrons, and dxy + dx²−y² − (dxz + dyz)/2 − dz² is 0.00, with z along the axis of Vzz. These counts move charge from anions to cations, so they compare only between sites with like neighbours, and to about 0.03 electron. A positive imbalance makes Vzz more positive, but uneven p orbitals, which aren't counted, often outweigh it.", "The isomer shift is against a source in Pt, from the density at the nucleus by a straight line that is fitted to the measured shifts of 12 sites. It misses those by nearly a fifth of their range, so the shift isn't given as a value."]}, "run_times": {"this_property": ["r²SCAN single point with electric field gradients (8 atoms, 3,200 k-points): 90 s on 4 vCPUs (Intel Xeon).", "r²SCAN single point with electric field gradients on a coarser k-mesh as a check (8 atoms, 1,600 k-points): 61 s on 4 vCPUs (Intel Xeon).", "r²SCAN single point (8 atoms, 800 k-points): 19 s on 4 vCPUs (AMD EPYC).", "Together these used 11 vCPU-minutes."]}}